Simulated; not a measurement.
{"formula": "ZrSi2", "space_group": "Cmcm", "property": "dilute substitutional solute", "of": {"solute": "Ga"}, "method": {"name": "r²SCAN supercell, relaxed in a fixed cell and corrected for its strain", "program": "dft", "known_error": "In pure non-magnetic metals, plain r²SCAN missed 22 measured heats of solution by 0.13 eV on average and up to 0.5, 32 changes of volume by 0.6 Å³ and up to 3.8, with transition metals' the worst, and 18 bindings with a vacancy by 0.07 eV and up to 0.2, and all three heats at saturation were 0.3 to 0.7 eV too high; no compound was checked."}, "notes": ["One atom of Ga took the place of one of Si or Zr in a supercell of 54 atoms that repeats every 9.3 Å, and the atoms were relaxed in the fixed cell. Each of three unlike sites was calculated.", "No site between the atoms was calculated. Each relaxation kept its starting symmetry, so a lower form with less would have been missed. Zero-point motion and the entropy of vibrations are left out.", "An element's sites are numbered in the order in which the structure lists them."], "structure": {"cell": {"a": 3.687, "b": 14.87, "c": 3.666}, "sites": [["Zr", "4c", 0, 0.1059, 0.25], ["Si", "4c", 0, 0.4483, 0.25], ["Si", "4c", 0, 0.7497, 0.25]], "relaxed_in": "r²SCAN", "starting_structure": "a measured one from the Crystallography Open Database"}, "values": {"replaces": "Si", "site": ["Si", "4c", 0, 0.7497, 0.25], "heat_of_solution_from_its_element_eV": -0.16, "chemical_potential_of_the_replaced_atom_for_that_heat_from_its_element_eV": -0.01, "heat_of_solution_at_saturation_eV": -0.12, "change_of_volume_Å3_per_solute_atom": 1.6}, "ground_state": {"method": "r²SCAN", "program": "dft", "energy_above_hull_meV_per_atom": 0, "magnetic_order": "none"}, "notes_on_the_results": {"notes": ["Its heat of solution on Si2 is −0.16 eV, counted from α-Ga (space group Cmce), so dissolving it gives off heat. That is for the growth of the host that favours the solute most, with a chemical potential, counted from the element at 0 K, of −0.01 eV for Si, in equilibrium with solid ZrSi from the Materials Project. It would be −0.14 eV on Si1 and 2.63 eV on Zr, in the growth that favours each. At saturation the heat on Si2 is −0.12 eV, with chemical potentials, counted from the elements at 0 K, of −0.04 eV for Ga and −0.01 eV for Si, in equilibrium with solid ZrSi from the Materials Project and solid ZrGa₃ from the Materials Project. With little or no cost even then, it may dissolve far beyond the dilute limit, or form a compound that isn't listed.", "Relaxing moves the nearest atoms: 4 Si by 0.02 Å outwards on average; 4 Zr by 0.04 Å outwards on average. By the cell's stress and the host's bulk modulus, each atom of Ga would swell the crystal by 1.6 Å³, or 10% of a mean atom's volume. No moment was put on the solute."]}, "run_times": {"this_property": ["Choice of a supercell: 2 s on 16 vCPUs (Intel Xeon).", "r²SCAN single point, 3 runs (6 atoms, 1,728 k-points): 17 to 21 s each on 4 vCPUs (AMD EPYC), summing to 55 s.", "r²SCAN single point, 6 runs (54 atoms): from 32 s (16 k-points, spin-polarised) to 89 s (192 k-points) on 16 vCPUs (AMD EPYC), summing to 5.9 min.", "r²SCAN relaxation in a fixed cell, 6 runs (54 atoms, 16 k-points): from 17 s to 25 s (both of those: 4 steps) on 16 vCPUs (AMD EPYC), summing to 2.2 min.", "Together these used 2.2 vCPU-hours.", "Its runs, timed or not, include those on the perfect crystal, but not any shared ones behind its elements' energies and its competing phases."]}}